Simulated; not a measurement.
{"defect": "Ge in place of Si", "place": "0.6 Å into the amorphous SiO₂ from interface 1, strained Si₀.₇₅Ge₀.₂₅(110) under SiO₂", "stack": "SiO₂ on strained Si₀.₇₅Ge₀.₂₅(110)", "series": ["Ge on the Si site of amorphous SiO₂ in a stack of SiO₂ on strained Si₀.₇₅Ge₀.₂₅(110), by its depth at interface 1, strained Si₀.₇₅Ge₀.₂₅(110) under SiO₂"], "model": "The clean cell has 231 atoms and is 10.9 × 11.5 Å in the plane. It repeats 19 Å of Si₀.₇₅Ge₀.₂₅ and 12 Å of amorphous SiO₂, with no vacuum. In the plane the Si₀.₇₅Ge₀.₂₅ has r²SCAN's lattice constant of Si (a = 5.444 Å). The alloy has its share of Ge in each plane, at random, but its atoms that bond to the film's anions are all Si, and so are those that bear H. Its band edges are those of a 16-atom cell, which in r²SCAN lay within 0.06 eV (about 10% of the gap) of the mean of six random 64-atom ones. The film is one small, fully bonded network of about 2.3 g/cm³, which stands in for the glass. The channel's atoms with one, two and three bonds to O number 10, 1 and 0 at interface 1, and 10, 0 and 0 at interface 2. The cell has the bonds of a model of SiO₂ on Si(110). That is one of 48 networks that were annealed by switching bonds under a model of springs, with six H atoms on chosen sorts of site. The learned potential PET-MAD relaxed the lowest, and r²SCAN chose among eight for a low energy, a clean gap, a small field in the channel and a usual density. The cell was aged until 47 anneals and pushes with PET-MAD proposed nothing that r²SCAN put 0.01 eV lower. r²SCAN then relaxed its atoms and its period. A real interface has many local structures, and this is only one.", "method": "Plane-wave PAW DFT in our DFT code, with waves that fade out about a cutoff of 510 eV and end at 561, the one k-point (¼, ¼, ¼) and 0.01 eV of Gaussian smearing. The meta-GGA r²SCAN and the screened hybrid HSE06 each relaxed all the atoms, at a fixed lattice. The learned potential PET-MAD, which knows no charge, relaxed 44 starts near this site and proposed 10 forms. Rough neutral single points, and then the relaxed states' orbitals, suggested which charges could be stable with the Fermi level between about -1.6 and 2.5 eV on HSE06's scale below. No charge past ±4 was tried, nor past ±2 in a cell that differs from the clean one only by an O atom or an added H. r²SCAN relaxed the likeliest forms, and some that were built by rule, with the charge 0, −1 or −2. In each charge that it held, it also relaxed any new form among the lowest two that another learned potential found from those forms and 32 or more distortions. That search had two rounds, whose starts and forms are counted together, repeats included. The second had more and other distortions, and handed up to twice as many forms to r²SCAN. HSE06 relaxed the lowest of them and further starts, with the charge 0. Each charge's lowest state was then solved again, in every functional, with a free spin and a search for lower electronic states. A charge counts only if it stays at the defect. Its periodic images are removed by this study's own solution of Komsa and Pasquarello's model, with a Gaussian charge and a fitted dipole between layers of calculated permittivity, lined up at the far atoms. As a check, HSE06 relaxed each state again in a cell of twice the area, without that search. A layer's band edges are calculated apart, in the same functional on a k-mesh, and lined up by the potential at its inner atoms. They are the bulk material's, and lack a thin layer's confinement, though a monolayer's are those of the lone sheet. A crystal's have r²SCAN's shift from spin–orbit coupling, which nothing else has, and a glass's lie in the tails of its bands. No energy has vibrations or temperature.", "known_errors": "Against 10 measured levels of dangling bonds at Si and SiC under SiO₂, HSE06 was 0.58 eV off on average (28% of the gap). That failed our check, as it did no better between like cases than predicting no change. On Si its +1/0 levels were on average 0.31 eV too low (28%), and its 0/−1 levels 0.13 eV too high (12%). On SiC those of a C adatom over a second-layer C, which may not be the measured centre, were 2.01 eV too high (62%). Against 46 measured levels of main-group defects in bulk crystals, placed in the middle of such stacks' channels, HSE06 gave a value for 43, and was 0.13 eV off on average (7% of the gap). That missed our marks, but beat predicting no change between like cases. Against 24 measured levels of transition metals placed likewise, HSE06 was 0.18 eV off on average (13% of the gap). That passed our check. Against 9 measured levels in insulators, which are less surely assigned, HSE06 gave a value for 7, and was 0.54 eV off on average (8% of the insulator's calculated gap), mostly too low. That missed our marks, but beat predicting no change between like cases. Against 36 measured valence offsets at insulators, HSE06 was 0.73 eV off on average (36% of their size), mostly too low. That missed our marks, but beat predicting no change between like cases. HSE06's isotropic hyperfine couplings were a median of 22% from 9 measured ones. That missed our marks, but beat predicting no change between like cases. A 4×4 k-mesh moved r²SCAN's formation energies of seven defects by up to 0.03 eV (about 1%) in a stack on Si that is 12 Å wide, and a Si vacancy's by 0.18 eV (about 5%) in one of 11 Å. The search for forms had one round unless the method says two, and it can miss a lower one, above all in a glass. After one round, a harder search put some charge over 0.1 eV lower in r²SCAN in 18 of 70 random defects, by 0.55 eV on average (19% of those formation energies) and up to 1.3. After two, a third round did so in 8 of 50 others, by 0.47 eV on average (23% of those formation energies) and up to 1.0. A state with fewer than two unpaired electrons had our DFT code's light search for lower electronic states, and its standard one lowered none of 180 such states. In 139 defects, VASP's r²SCAN levels on the same structures differed by 0.02 eV on average (0.8% of the first layer's HSE06 gap).", "notes": ["Other charges were tried only in r²SCAN, which gave none that HSE06 took up. This cell can't show a shallow level.", "The defect may have further levels in its own layer's wider gap, since a charge whose orbital lies in the bands of Si₀.₇₅Ge₀.₂₅ can't be kept on it here."], "conventions": "Edges, levels and orbitals count from each functional's own valence edge of Si₀.₇₅Ge₀.₂₅, where that layer comes nearest to the defect. A formation energy has the Fermi level there, and exchanges atoms with Ge and Si. A solid element has its r²SCAN structure, a dense k-mesh, and no spin unless it's Cr, Mn, Fe, Co or Ni. Atoms keep their numbers in the clean stack. The near atoms' places count from the defect's centre, with z across the layers. Each is at its periodic image nearest that, so a bond may cross the cell's edge. An IAO charge is an atom's charge in our DFT code's intrinsic atomic orbitals.", "the_site_in_the_clean_stack_in_HSE06": {"atoms": [{"atom": "Si137", "bonds_angstrom": ["O 1.589", "O 1.613", "O 1.620", "O 1.621"], "bond_angles_degrees": [104.7, 105.9, 108.5, 108.6, 113.4, 115.8], "iao_charge": 1.81}]}, "band_edges_eV": {"HSE06": {"Si₀.₇₅Ge₀.₂₅": {"valence": 0.0, "conduction": 0.9}, "amorphous SiO₂": {"valence": -3.81, "conduction": 3.66}}, "HISS": {"Si₀.₇₅Ge₀.₂₅": {"valence": 0.0, "conduction": 1.16}, "amorphous SiO₂": {"valence": -4.32, "conduction": 4.23}}, "TASK": {"Si₀.₇₅Ge₀.₂₅": {"valence": 0.0, "conduction": 0.82}, "amorphous SiO₂": {"valence": -3.56, "conduction": 4.94}}, "r²SCAN": {"Si₀.₇₅Ge₀.₂₅": {"valence": 0.0, "conduction": 0.55}, "amorphous SiO₂": {"valence": -3.2, "conduction": 3.16}}, "G₀W₀ from HSE06, in the bulk crystal, on HSE06's scale, with no like correction to the defect's levels": {"known_error": "G₀W₀'s edges aren't shown to be better than the hybrids'. It has no vertex terms or vibrations, its gap of Si is 1.41 eV, or 26% over the 1.12 measured at room temperature, and a start from r²SCAN made seven crystals' gaps 6 to 15% narrower.", "Si₀.₇₅Ge₀.₂₅": {"valence": -0.55, "conduction": 0.61}}}, "lowest held charges as the Fermi level rises through the gap of Si₀.₇₅Ge₀.₂₅": {"HSE06": ["0"], "HISS": ["0"], "TASK": ["0"], "r²SCAN": ["0"]}, "charge_states": [{"charge": "0", "formation_energy_eV": {"HSE06": 3.08, "HISS": 3.31, "r²SCAN": 3.1}, "in_HSE06": {"net_spin_moment_mu_B": 0, "atoms": [{"atom": "Ge232", "bonds_angstrom": {"O166": 1.743, "O179": 1.765, "O205": 1.785, "Si112": 2.4}, "bond_angles_degrees": [101.6, 103.4, 107.2, 110.7, 112.0, 119.8], "iao_charge": 1.23}, {"atom": "Si109", "bonds_angstrom": {"O197": 1.614, "O161": 1.64, "Si118": 2.31, "Si100": 2.378}, "bond_angles_degrees": [103.0, 104.0, 107.5, 108.7, 112.2, 120.6], "iao_charge": 1.03, "iao_charge_in_the_clean_stack": 0.52}, {"atom": "Si112", "bonds_angstrom": {"O161": 1.628, "Si119": 2.313, "Ge101": 2.385, "Ge232": 2.4}, "bond_angles_degrees": [91.3, 107.9, 110.7, 113.6, 114.6, 116.4], "iao_charge": 0.52, "iao_charge_in_the_clean_stack": 0.53}], "new_bonds_angstrom": {"Si109–O161": 1.64, "Si112–Ge232": 2.4, "O166–Ge232": 1.74, "O179–Ge232": 1.77, "O205–Ge232": 1.78}, "broken_bonds_angstrom": {"Si109–Si112": 3.0}, "largest_move_of_a_host_atom_angstrom": {"within 5 Å": 2.02, "beyond": 0.34}, "included_correction_for_periodic_images_eV": 0.0, "near_atoms_angstrom": {"Ge232": [0.0, 0.0, 0.0], "O166": [0.51, -0.19, 1.65], "O179": [-1.76, 0.01, -0.11], "O205": [0.45, 1.7, -0.32], "Si112": [1.28, -1.36, -1.5], "Si117": [1.37, 2.03, -1.64], "Si120": [-2.71, 0.08, -1.46], "Si159": [0.69, 0.47, 3.1], "Si119": [2.91, 0.27, -1.68], "O161": [1.89, -2.71, -0.81], "Si98": [-1.46, 0.14, -3.46], "O186": [3.8, 0.27, -0.28], "Ge101": [-0.04, -1.76, -3.45], "O202": [1.07, 2.06, 3.15], "O220": [-0.74, 0.3, 3.86], "Ge106": [-0.05, 2.06, -3.52], "O177": [-0.02, -3.71, 1.78], "Si109": [2.8, -3.95, -1.37], "O197": [3.78, -4.3, -0.14], "Si118": [1.27, -5.67, -1.55], "Si100": [4.11, -3.7, -3.34]}}, "change of HSE06's formation energy in a cell of twice the area, eV": -0.04, "higher_forms_without_the_electronic_search": {"HSE06": [{"eV_higher": 0.15, "net_spin_moment_mu_B": 0, "new_bonds_angstrom": {"Si109–O161": 1.62, "Si112–O179": 1.61, "Si120–Ge232": 2.45, "O166–Ge232": 1.74, "O179–Ge232": 1.77, "O205–Ge232": 1.78}, "broken_bonds_angstrom": {"Si109–Si112": 3.02, "Si120–O179": 3.21}}], "r²SCAN": [{"eV_higher": 0.09, "net_spin_moment_mu_B": 0, "new_bonds_angstrom": {"Si109–O161": 1.63, "Si112–O179": 1.61, "Si120–Ge232": 2.45, "O166–Ge232": 1.74, "O179–Ge232": 1.77, "O205–Ge232": 1.78}, "broken_bonds_angstrom": {"Si109–Si112": 3.01, "Si120–O179": 3.21}}, {"eV_higher": 0.19, "net_spin_moment_mu_B": 0, "new_bonds_angstrom": {"Si109–O161": 1.64, "Si112–Ge232": 2.4, "Si114–O179": 1.63, "Si120–Ge232": 2.46, "O166–Ge232": 1.77, "O205–Ge232": 1.82}, "broken_bonds_angstrom": {"Si109–Si112": 2.99, "Si114–Si120": 3.06}}, {"eV_higher": 0.26, "net_spin_moment_mu_B": 0, "new_bonds_angstrom": {"Si109–O161": 1.65, "Si112–Ge232": 2.46, "Si117–O179": 1.62, "Si119–O205": 1.61, "Si120–Ge232": 2.53, "O166–Ge232": 1.78, "O179–Ge232": 1.81}, "broken_bonds_angstrom": {"Si109–Si112": 2.94, "Si117–Si119": 3.07, "Si120–O179": 3.43}}, {"eV_higher": 0.79, "net_spin_moment_mu_B": 0, "new_bonds_angstrom": {"O161–Ge232": 1.75, "O166–Ge232": 1.71, "O179–Ge232": 1.73, "O205–Ge232": 1.75}}, {"eV_higher": 0.83, "net_spin_moment_mu_B": 0, "new_bonds_angstrom": {"Si112–Ge232": 2.47, "Si119–O161": 1.63, "O166–Ge232": 1.75, "O179–Ge232": 1.77, "O205–Ge232": 1.8}, "broken_bonds_angstrom": {"Si112–Si119": 3.04}}, {"eV_higher": 1.81, "net_spin_moment_mu_B": 0, "new_bonds_angstrom": {"Ge101–O161": 1.8, "Si112–Ge232": 2.46, "O166–Ge232": 1.75, "O179–Ge232": 1.78, "O205–Ge232": 1.8}, "broken_bonds_angstrom": {"Ge101–Si112": 3.27}}]}}], "to_add_to_HSE06's_formation_energies_eV": {"with Si from amorphous SiO₂ that is in equilibrium with the element O": -8.58}, "charges_tried_and_not_held": {"r²SCAN": {"−1": "an electron lay in the stack's own empty states, wholly or in part", "−2": "an electron lay in the stack's own empty states, wholly or in part"}}, "agreement_of_the_functionals": {"formation_energies_of_one_sign": "1 of 1"}, "run_times": ["r²SCAN relaxation in our DFT code, 4 runs (231 atoms): 51 to 692 s each on 16 vCPUs (AMD EPYC, Intel Xeon).", "search of the defect's forms with the learned potential PET-MAD, 2 runs (231 atoms): 290 to 373 s each on 16 vCPUs (AMD EPYC).", "r²SCAN single point with a search for lower states in our DFT code (231 atoms): 155 s on 16 vCPUs (AMD EPYC).", "r²SCAN rough single points on the proposed forms in our DFT code, 3 runs (231 atoms): 57 to 120 s each on 16 vCPUs (AMD EPYC 9755).", "relaxations with a learned potential, and not DFT, 2 runs (231 atoms): 4 s each on one shared H100.", "r²SCAN relaxation in our DFT code, 11 runs (231 atoms): 11 to 22 s each on one H100.", "r²SCAN single point with a search for lower states in our DFT code (231 atoms): 11 s on one H100.", "HSE06 relaxation in our DFT code (231 atoms): 279 s on 16 vCPUs (AMD EPYC).", "HSE06 single point with a search for lower states in our DFT code (231 atoms): 31 s on one H200.", "HSE06 relaxation in our DFT code, 3 runs (231 to 462 atoms): 14 to 40 s each on one H100.", "HSE06 single point with a search for lower states in our DFT code (231 atoms): 33 s on one H100.", "HISS single point with a search for lower states in our DFT code (231 atoms): 48 s on one H100.", "HISS single point with a search for lower states in our DFT code (231 atoms): 48 s on one H200.", "TASK single point with a search for lower states in our DFT code (231 atoms): 12 s on one H100.", "TASK single point with a search for lower states in our DFT code (231 atoms): 124 s on 16 vCPUs (AMD EPYC).", "HSE06 relaxation in our DFT code (462 atoms): 39 s on one H200."]}